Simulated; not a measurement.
{"stack_from_the_bottom_up": "Al-terminated CuAl2(110) | about 7.5 Si atoms per nm² | Al2-terminated CuAl2(110)", "subject": "The electrical resistance and the adhesion of a join that holds foreign atoms, such as an etch, a precursor or the air leaves, as at the floor of a via in a chip's wiring.", "series": ["Conductors on both sides of about 7.5 Si atoms per nm² (what changes is the conductor)", "About 7.5 foreign atoms per nm² between two crystals of Al-terminated CuAl2(110) (what changes is their element)"], "method": {"structure": "Plane-wave PAW r²SCAN in our DFT code, at 0 K, with a smooth cutoff centred on 450 eV and no spin–orbit coupling. The slab has 119 atoms and 61 Å², with vacuum beyond it and a dipole correction. Its crystals share one plane lattice, at which each bulk was relaxed along the normal. Each lead's outer planes keep that bulk's spacing, and the upper ones move as one block. The rest was relaxed with 12 k-points in the plane and 0.2 eV of Gaussian smearing, without spin.", "search": "The learned potentials PET-MAD-XS and PET-MAD proposed forms, in 1,440 relaxations and short anneals. Those varied each crystal's translation and twin, the foreign atoms' places, those of a compound's unlike atoms, and the number of each lead's atoms at its face (by whole formula units), which come from or go to its bulk. 2 of 4 independent searches ended within 0.01 J/m² of PET-MAD's lowest. r²SCAN relaxed 13 forms, and a further search followed. It held a compound lead's face at a fixed, higher count of atoms, in 6 separate runs on the same potentials, with 330 relaxations and anneals in all. Searches like the first went on from its lowest forms for 675 more. r²SCAN relaxed 13 new forms, and the lowest of all that kept both leads' crystals whole is given. The faces, their orientation and the repeat were chosen, and the foreign atoms were kept at the join and from forming a gas's molecules, so their loss wasn't tried.", "resistance": "Landauer transmission at zero bias between two semi-infinite perfect crystals, from plane-wave PAW DFT in our DFT code, in r²SCAN, PBEsol and LAK (the meta-GGA of Lebeda, Aschebrock and Kümmel), all on one structure. The junction's potential comes from a slab of 206 atoms, with about 15 Å or more of each crystal, k-points that span 38 Å or more, a Gaussian smearing of 0.1 eV and no search for lower electronic states. Each crystal's potential comes from a bulk run of its own. The plane waves fade out smoothly around 450 eV in r²SCAN, 360 eV in PBEsol and 570 eV in LAK. The conductance per area, G, is averaged over the electrons' energies at 300 K, with the atoms at rest, and is summed over 100 inequivalent k-points in r²SCAN, on a fixed mesh of 14×14. With G₁ and G₂ the perfect crystals' ballistic conductances, the specific resistance is 1/G − (1/G₁ + 1/G₂)/2, a formula that takes the arriving electrons' directions to be randomised. 1 fΩ m² is 10⁻¹⁵ Ω m².", "adhesion": "The work of separation is the least that was found for a cut at the join, with the foreign atoms free to take any place on either face, so a fast crack may need more. The leads' atoms only relax after each such move, though that can rebuild a face. None comes from or goes to the bulk on parting, so the faces keep any vacancies of the join. The potentials relaxed 811 partings, and r²SCAN their best 6. Those came from two independent searches, whose works agreed within 0.01 J/m². They tried other places for the foreign atoms only in cuts that ran among them or within about a plane of the nearest, though then from any depth, and only relaxed the other cuts. Each half keeps the stack's plane lattice, and was shaken and relaxed by r²SCAN, with no other search for reconstructions. The energies are single points with 28 k-points and 0.15 eV of smearing, extrapolated to none, each with a search for lower electronic states, which tries other magnetic orders in r²SCAN only. PBEsol and RPBE use r²SCAN's structures, scaled evenly to their own mean volume of the two leads."}, "checks_and_errors": {"resistance": "This method missed its lab check. On sharp joins of 27 pairs of elemental metals, the main method differed from the resistances measured in cold, mostly sputtered multilayers by a factor of 1.8 on average, with 16 too high, and several off by over threefold. A magnet counted by a quarter of the sum of its two spins' resistances. Without the 4 pairs that mix most in those samples the mean factor was 1.6. Where two pairs' measurements differ by over 75%, it ordered them rightly 83% of the time. Through a layer of h-BN it was many orders of magnitude under the one measurement, whose transferred sheet may not have been in clean contact. We found no usable measurement for a conducting liner, a residue or a compound's join. As a second code, SIESTA with TBtrans repeated 88 of our smaller junctions in PBEsol, on the same structures and by the same formula. Of those, 53 had a liner or residue, and 81 were drawn at random. It gave no result on 2 more. It hadn't finished 2 more. Our DFT code's whole resistance differed from SIESTA's by a median 1.9%, and by at most 17%.", "adhesion": "Works of adhesion missed our lab check, on 12 similar pairs, nearly all with Cu. Clean cells at 0 K differed from the measurements, most of which were made hot, by 99% of their size on average (10 too high).", "our_tests_of_these_stacks": "In 12 stacks, longer leads with refined k-points moved the resistance by under 4%, but by 9% through graphene. In eight, denser k-points moved the work by under 1%. The structure is far less sure. Nearly tied forms have differed twofold in resistance. In ten such joins a repeat of 1.6 to 2 times the area, with nearly the same amount, changed the resistance by a median 11% and by up to 33%. It changed the work by a median 11% and by up to 43%, except that the weakest join's doubled. Those changes include any misses of the searches. In 12 drawn at random, a search of twice the effort from another seed ended over 0.01 J/m² lower twice and higher twice, by up to 0.09 J/m² (about 4% of a typical work). ", "limits": "A join with foreign atoms is in the lowest form that was found with the conductors' faces free to rearrange, and not as a process would leave it. Leads of one conductor are aligned or twinned, so their clean join has no ordinary grain boundary and little or no resistance, whereas two conductors' has its own. The repeat is too small for wide islands. Semilocal functionals can make an oxide or a halide conduct too well."}, "layers_in_r²SCAN": {"lower CuAl2": {"crystal": "θ phase", "surface_cells": 3, "principal_strains_in_the_plane_percent": [0.0, 0.0], "strain_along_the_normal_percent": 0.0}, "Si": {"atoms": {"Si": 5}, "atoms_per_nm2": 8.2, "range_of_their_heights_A": 2.97}, "upper CuAl2": {"crystal": "θ phase", "surface_cells": 3, "principal_strains_in_the_plane_percent": [0.0, 0.0], "strain_along_the_normal_percent": 0.0, "least_angle_between_its_closest_rows_and_those_of_the_crystal_below_deg": 0}, "the_conductor's_atoms_at_the_join_beyond_two_perfect_faces": 12}, "resistance": {"by_method": {"r²SCAN": {"specific_resistance_fOhm_m2": 0.477, "conductance_per_fOhm_m2": 0.6273, "perfect_crystal's_ballistic_conductance_per_fOhm_m2": 0.895, "percent_of_channels_reflected": 29.9, "change_in_the_resistance_on_every_other_k_point_percent": 4.9}, "PBEsol": {"specific_resistance_fOhm_m2": 0.431, "conductance_per_fOhm_m2": 0.6604, "perfect_crystal's_ballistic_conductance_per_fOhm_m2": 0.923, "percent_of_channels_reflected": 28.5, "change_in_the_resistance_on_every_other_k_point_percent": 4.7}, "LAK": {"specific_resistance_fOhm_m2": 0.501, "conductance_per_fOhm_m2": 0.6111, "perfect_crystal's_ballistic_conductance_per_fOhm_m2": 0.88, "percent_of_channels_reflected": 30.6, "change_in_the_resistance_on_every_other_k_point_percent": 3.5}}, "range_across_methods_as_percent_of_their_mean": 14.8, "what_it_adds_to_a_via_of_10_by_10_nm_in_r²SCAN_ohm": 4.77}, "adhesion": {"the weakest cut": {"work_of_separation_J_m2": {"r²SCAN": 1.77, "PBEsol": 2.17, "RPBE": 1.49}, "Si_atoms_on_each_half": {"lower": 2, "upper": 3}, "outer_layers_of_each_relaxed_half_ending_at_its_face": {"lower": "3 Al / 6 Cu + 3 Al (over 0.9 Å) / 4 Al + 2 Si (over 0.7 Å)", "upper": "3 Al / 6 Al / 3 Al / 4 Cu + 3 Si + 1 Al"}, "work_functions_of_the_parted_faces_in_r²SCAN_eV": {"lower half": 4.36, "upper half": 4.43}}}, "other_low_forms": [{"r²SCAN_energy_over_the_given_form_J_m2": 0.004, "r²SCAN_specific_resistance_fOhm_m2": 0.459}, {"r²SCAN_energy_over_the_given_form_J_m2": 0.019, "r²SCAN_specific_resistance_fOhm_m2": 0.449}], "with_copper_for_comparison": {"Cu(111) | about 7.5 Si atoms per nm² | Cu(111)": {"specific_resistance_fOhm_m2": {"r²SCAN": 0.29, "PBEsol": 0.276, "LAK": 0.309}, "work_of_separation_J_m2": {"r²SCAN": 2.47, "PBEsol": 2.7, "RPBE": 1.8}, "notes": ["On parting, 8 Cu of the leads moved by over 1 Å (up to 1.5), and the work includes whatever that rebuilding gains."]}}, "bonds_and_charges_in_r²SCAN": {"Si": {"its_atoms": {"Si": {"atoms": 5, "mean_bader_charge_e": -0.93}}, "their_neighbours": {"Si-Al": {"shortest_A": 2.54, "within_2.78_A": {"for_each_atom": 2.6, "mean_A": 2.64}}, "Si-Si": {"shortest_A": 2.46, "within_2.66_A": {"for_each_atom": 0.4, "mean_A": 2.46}}, "Si-Cu": {"shortest_A": 2.39, "within_2.92_A": {"for_each_atom": 2.4, "mean_A": 2.49}}}, "the_leads'_atoms_within_its_range_of_heights": {"Al": {"atoms": 6, "mean_bader_charge_e": 1.3}, "Cu": {"atoms": 4, "mean_bader_charge_e": -1.77}}, "the_leads'_atoms_that_it_touches_beyond_that_range": {"Al": {"atoms": 5, "mean_bader_charge_e": 1.17}, "Cu": {"atoms": 3, "mean_bader_charge_e": -1.76}}}, "the leads' deeper relaxed planes": {"lower CuAl2": {"Al": {"atoms": 12, "mean_bader_charge_e": 1.08}, "Cu": {"atoms": 6, "mean_bader_charge_e": -2.19}}, "upper CuAl2": {"Al": {"atoms": 14, "mean_bader_charge_e": 1.1}, "Cu": {"atoms": 6, "mean_bader_charge_e": -2.14}}}, "net_bader_charge_e_per_nm2": {"Si": -7.6}}, "notes": ["The given form has 12 more of the conductor's atoms than two perfect faces. That takes diffusion, so a real interface needn't reach it. ", "From the bottom up, the repeat's layers of atoms around the Si are 6 Al / 3 Al / 6 Cu / 3 Al / 4 Al + 2 Si / 4 Cu + 2 Al + 2 Si (over 0.7 Å) / 2 Al + 1 Si / 6 Al / 3 Al / 6 Cu / 3 Al, with 1.3, 0.8, 0.8, 1.3, 1.8, 1.1, 1.3, 1.3, 0.8 and 0.7 Å between their mean heights. Those foreign atoms have 1 bond to each other. The plane there that the fewest bonds between the leads' atoms cross has 59% as many as in the lower crystal, counting a bond as fading from 2.63 to 2.94 Å.", "On parting, 3 Al of the leads moved by over 1 Å (up to 2.7), and the work includes whatever that rebuilding gains."], "structure": {"about": "The relaxed slab. Its first 21 atoms and its next 27 are perfect crystal, which the lower and the upper lead continue.", "cell_A": [[8.357, 0.0, 0.0], [-4.0471, 7.3117, 0.0], [0.0, 0.0, 39.0]], "atoms_A": [["Al", 5.603, 0.054, 10.744], ["Al", -2.666, 4.929, 10.744], ["Al", 1.469, 2.492, 10.744], ["Al", 2.85, 0.109, 9.392], ["Al", 2.937, 4.983, 9.392], ["Al", -1.285, 2.546, 9.392], ["Al", 4.222, 2.437, 9.392], ["Al", 0.0, 0.0, 9.392], ["Al", 0.088, 4.874, 9.392], ["Al", 1.469, 2.492, 8.041], ["Al", 5.603, 0.054, 8.041], ["Al", -2.666, 4.929, 8.041], ["Cu", 1.425, 0.054, 7.27], ["Cu", 1.512, 4.929, 7.27], ["Cu", 5.647, 2.492, 7.27], ["Cu", -0.555, 6.147, 7.27], ["Cu", 3.58, 3.71, 7.27], ["Cu", -0.642, 1.273, 7.27], ["Al", 3.536, 1.273, 6.5], ["Al", 3.624, 6.147, 6.5], ["Al", -0.599, 3.71, 6.5], ["Cu", 1.577, 4.942, 28.289], ["Cu", 1.489, 0.068, 28.289], ["Cu", 5.712, 2.505, 28.289], ["Cu", 3.644, 3.724, 28.289], ["Cu", -0.491, 6.161, 28.289], ["Cu", -0.578, 1.286, 28.289], ["Al", 3.6, 1.286, 29.06], ["Al", -0.534, 3.724, 29.06], ["Al", 3.688, 6.161, 29.06], ["Al", 0.847, 1.341, 30.411], ["Al", 5.069, 3.778, 30.411], ["Al", 0.934, 6.215, 30.411], ["Al", 2.219, 3.669, 30.411], ["Al", -1.915, 6.106, 30.411], ["Al", 6.354, 1.232, 30.411], ["Al", -0.534, 3.724, 31.762], ["Al", 3.688, 6.161, 31.762], ["Al", 3.6, 1.286, 31.762], ["Cu", -0.491, 6.161, 32.533], ["Cu", -0.578, 1.286, 32.533], ["Cu", 3.644, 3.724, 32.533], ["Cu", 1.577, 4.942, 32.533], ["Cu", 1.489, 0.068, 32.533], ["Cu", 5.712, 2.505, 32.533], ["Al", 1.533, 2.505, 33.303], ["Al", -2.602, 4.942, 33.303], ["Al", 5.668, 0.068, 33.303], ["Al", 5.605, 0.061, 16.557], ["Al", -2.64, 4.949, 16.488], ["Al", 1.43, 2.489, 16.467], ["Cu", 1.532, 4.957, 15.686], ["Cu", 5.623, 2.486, 15.707], ["Cu", 1.419, 0.061, 15.711], ["Cu", 3.574, 3.723, 15.812], ["Cu", -0.67, 1.262, 15.709], ["Cu", -0.536, 6.175, 15.702], ["Al", 3.642, 6.161, 14.907], ["Al", -0.607, 3.719, 14.982], ["Al", 3.517, 1.279, 14.937], ["Al", 0.877, 6.209, 13.585], ["Al", 4.991, 3.77, 13.618], ["Al", 0.775, 1.34, 13.605], ["Al", 6.281, 1.224, 13.589], ["Al", -1.982, 6.091, 13.603], ["Al", 2.163, 3.657, 13.617], ["Al", 3.543, 1.275, 12.241], ["Al", 3.619, 6.148, 12.225], ["Al", -0.599, 3.711, 12.28], ["Cu", -0.559, 6.144, 11.5], ["Cu", 3.579, 3.709, 11.508], ["Cu", -0.639, 1.28, 11.497], ["Cu", 1.507, 4.921, 11.497], ["Cu", 5.651, 2.499, 11.497], ["Cu", 1.426, 0.058, 11.503], ["Al", -1.93, 6.109, 21.957], ["Al", 0.831, 1.33, 21.95], ["Al", -1.399, 2.563, 17.821], ["Al", 6.289, 1.202, 22.005], ["Al", 2.206, 3.635, 21.993], ["Al", 3.61, 1.286, 23.322], ["Al", -0.528, 3.713, 23.202], ["Al", 3.667, 6.145, 23.334], ["Cu", 3.642, 3.717, 24.07], ["Cu", -0.508, 6.139, 24.077], ["Cu", -0.566, 1.294, 24.08], ["Cu", 5.732, 2.515, 24.07], ["Cu", 1.553, 4.915, 24.097], ["Cu", 1.484, 0.06, 24.074], ["Al", 5.662, 0.061, 24.814], ["Al", 1.53, 2.498, 24.837], ["Al", -2.6, 4.931, 24.816], ["Al", 2.911, 0.122, 26.184], ["Al", -1.218, 2.556, 26.194], ["Al", 3.0, 4.995, 26.182], ["Al", 4.288, 2.446, 26.181], ["Al", 0.145, 4.88, 26.198], ["Al", 0.062, 0.008, 26.187], ["Al", 1.53, 2.506, 27.55], ["Al", -2.6, 4.939, 27.539], ["Al", 5.668, 0.069, 27.524], ["Si", 4.228, 2.295, 17.689], ["Cu", 7.57, 1.36, 19.898], ["Al", 8.348, 0.0, 17.818], ["Si", -0.561, 3.713, 20.633], ["Al", 0.138, 4.841, 17.761], ["Si", 5.628, 0.116, 19.189], ["Si", 2.902, 5.199, 17.663], ["Cu", 1.451, 0.059, 19.868], ["Cu", 1.701, 4.89, 19.81], ["Al", 3.624, 1.222, 20.65], ["Al", 1.339, 2.454, 19.169], ["Al", -2.471, 4.919, 19.23], ["Al", 3.652, 6.258, 20.678], ["Al", 0.951, 6.162, 21.997], ["Al", 2.874, 0.138, 17.796], ["Cu", -0.409, 6.145, 19.873], ["Al", 5.076, 3.748, 21.946], ["Si", 3.733, 3.633, 19.697]]}, "run_times": ["r²SCAN relaxation of a bulk crystal, in our DFT code (6 atoms): 13 s on 16 vCPUs (AMD EPYC).", "r²SCAN relaxation of the bulk crystals on their common plane lattice, in our DFT code (6 atoms): 15 s on 16 vCPUs (AMD EPYC).", "search for the stack's forms with the learned potentials PET-MAD-XS and PET-MAD, 6 runs (107 to 119 atoms): 1,822 to 5,846 s each on 16 vCPUs (AMD EPYC, Intel Xeon).", "r²SCAN relaxation of the stack, in our DFT code, 13 runs (104 to 113 atoms): 147 to 546 s each on 16 vCPUs (AMD EPYC, Intel Xeon).", "r²SCAN single point of a strained bulk crystal, in our DFT code (6 atoms): 23 s on 16 vCPUs (AMD EPYC).", "search at one count of a lead's atoms with the learned potentials PET-MAD-XS and PET-MAD, 6 runs (113 to 128 atoms): 347 to 1,074 s each on 16 vCPUs (AMD EPYC, Intel Xeon).", "r²SCAN relaxation of the stack, in our DFT code, 13 runs (113 to 119 atoms): 12 to 19 s each on one H100.", "r²SCAN single point, in our DFT code, 3 runs (119 atoms): 36 s each on one H100.", "search for the weakest cut with the learned potentials PET-MAD-XS and PET-MAD, 2 runs (119 atoms): 346 to 365 s each on 16 vCPUs (AMD EPYC, Intel Xeon).", "r²SCAN relaxation of one of the parted halves, in our DFT code, 12 runs (54 to 65 atoms): 9 to 15 s each on one H100.", "r²SCAN single point, in our DFT code, 3 runs (54 to 107 atoms): 296 to 1,174 s each on 16 vCPUs (AMD EPYC, AMD EPYC 9755, Intel Xeon).", "PBEsol relaxation of a bulk crystal, in our DFT code (6 atoms): 15 s on 16 vCPUs (AMD EPYC).", "PBEsol single point, in our DFT code, 2 runs (54 to 65 atoms): 157 to 212 s each on 16 vCPUs (AMD EPYC, AMD EPYC 9755).", "RPBE relaxation of a bulk crystal, in our DFT code (6 atoms): 29 s on 16 vCPUs (AMD EPYC).", "RPBE single point, in our DFT code, 2 runs (54 to 65 atoms): 175 to 273 s each on 16 vCPUs (AMD EPYC, AMD EPYC 9755).", "PBEsol single point, in our DFT code, 2 runs (110 to 119 atoms): 18 to 19 s each on one H100.", "RPBE single point, in our DFT code, 2 runs (110 to 119 atoms): 19 to 23 s each on one H100.", "r²SCAN transmission in our DFT code, 4 runs (197 to 206 atoms): 57 to 75 s each on one H100.", "PBEsol transmission in our DFT code, 2 runs (197 to 206 atoms): 45 to 49 s each on one H100.", "LAK transmission in our DFT code, 2 runs (197 to 206 atoms): 78 to 80 s each on one H100.", "r²SCAN single point, in our DFT code, 2 runs (110 to 113 atoms): 301 to 704 s each on 32 vCPUs (AMD EPYC, Intel Xeon).", "PBEsol single point of a strained bulk crystal, in our DFT code (6 atoms): 34 s on 16 vCPUs (Intel Xeon).", "RPBE single point of a strained bulk crystal, in our DFT code (6 atoms): 14 s on 16 vCPUs (AMD EPYC)."]}